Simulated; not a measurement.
{"material": "amorphous Mg₁O₀.₇₃N₀.₁₈ on GaN", "family": "amorphous insulators on GaN and silicon carbide", "design": {"channel": "GaN", "host": "Mg", "guest": null, "share": 0.3, "nitrogen": 0.2}, "what": "one cell of amorphous Mg₁O₀.₇₃N₀.₁₈", "formula": "Mg71N12O53", "method": "Quenched from the melt with the learned potential PET-MAD, which also gave the vibrations, and relaxed with its cell in r²SCAN (our DFT code). The gap with vibrations is from one snapshot, so its difference from the gap at rest is noisy. A gap is at Γ. It passes over one filled level for every 20 anions, and up to as many empty ones that are spread over fewer than ten atoms. The optical permittivity is from r²SCAN in VASP.", "check_against_measurements": {"summary": "Barriers for holes were compared with 18 photoemission values from three groups, mostly of simple oxides on GaN. A change of insulator within one group's values was 0.63 eV off, against 1.03 eV for predicting no change, but among the metal oxides alone it was hardly better than predicting no change. Barriers for electrons failed the same check (1.6 eV off, no better than no change), and oxynitrides, the interface's own dipole and the other properties are unchecked.", "properties": {"barrier for holes": {"bar": "missed, with an error in a change of 0.63 eV, where 0.5 was allowed and predicting no change gives 1.03", "least_change_taken_as_resolved": "0.65 eV"}}, "failed": {"barrier for electrons": "an error in a change of 1.63 eV, against a bar of 0.50 and 1.60 for predicting no change"}}, "known_limit": "Against 12 measured cases on GaN and SiC, ten of this method's conduction edges were within about 0.8 eV, as often high as low. MgO's was about 3 eV too low, and that of an oxide of Al and Ti 1.5 eV too high. So a change in the barrier for electrons between insulators was no better than predicting none.", "caveats": ["By our own rule, a cell is partly crystallised if its cations' strongest Bragg peak is over half a perfect crystal's. Glassy ones have 0.15 to 0.4 of it, and some lie between.", "The hybrid's gaps of these glasses can miss those of real films by about 2 eV either way. Silica's is 9.9 eV against a measured 8.9 (Afanas'ev and Stesmans, 2000), and MgO's barriers on GaN are 2.3 eV for holes and 0.1 for electrons, against a measured 1.2 and 2.8 (Supardan and colleagues, 2019)."], "quench_ps": 13.8, "partly_crystallised": false, "density_g_cm3": 2.685, "optical_permittivity_zz": 3.393, "gap_ev": {"r2scan": 1.84, "hse06": 2.563, "dielectric_dependent_pbe0": 3.619, "dielectric_dependent_pbe0_with_vibrations": 3.405}, "cations": {"Mg": {"anions_around": 4.127, "median_bond_angstrom": 2.018}}, "largest_force_left_ev_angstrom": 0.066, "structure_from_learned_potential": {"lattice_angstrom": [[11.903, 0.0, 0.0], [0.0, 11.903, 0.0], [0.0, 0.0, 11.903]], "sites_fractional": [["Mg", 0.4527, 0.6861, 0.0235], ["O", 0.6635, 0.5215, 0.7414], ["Mg", 0.0163, 0.4786, 0.2122], ["Mg", 0.9218, 0.9323, 0.0599], ["Mg", 0.5988, 0.0373, 0.417], ["Mg", 0.016, 0.8029, 0.3387], ["O", 0.9707, 0.1449, 0.2857], ["N", 0.95, 0.7349, 0.687], ["Mg", 0.6202, 0.3133, 0.0267], ["N", 0.7147, 0.7972, 0.7989], ["Mg", 0.3649, 0.2466, 0.688], ["O", 0.303, 0.55, 0.3219], ["Mg", 0.8403, 0.709, 0.2241], ["Mg", 0.6953, 0.7687, 0.4004], ["Mg", 0.6129, 0.5437, 0.4379], ["O", 0.6865, 0.8413, 0.5501], ["Mg", 0.4343, 0.4803, 0.2565], ["Mg", 0.3524, 0.6818, 0.4168], ["Mg", 0.4971, 0.8231, 0.5179], ["O", 0.6386, 0.0389, 0.7592], ["Mg", 0.303, 0.1168, 0.8657], ["Mg", 0.6812, 0.2047, 0.7657], ["Mg", 0.3588, 0.6697, 0.6886], ["O", 0.9304, 0.9982, 0.5843], ["Mg", 0.0317, 0.0697, 0.8967], ["Mg", 0.6125, 0.8849, 0.6909], ["O", 0.0401, 0.2326, 0.8629], ["Mg", 0.1862, 0.7759, 0.5722], ["Mg", 0.7684, 0.4441, 0.6415], ["N", 0.5855, 0.6306, 0.9445], ["Mg", 0.3779, 0.3063, 0.9606], ["O", 0.6607, 0.9648, 0.0047], ["O", 0.4976, 0.9873, 0.5469], ["N", 0.228, 0.761, 0.7568], ["O", 0.8728, 0.5533, 0.2572], ["Mg", 0.8085, 0.9359, 0.5], ["O", 0.99, 0.6677, 0.9312], ["Mg", 0.7847, 0.1838, 0.2912], ["O", 0.7562, 0.6301, 0.4742], ["O", 0.2726, 0.3797, 0.0629], ["O", 0.8122, 0.004, 0.165], ["Mg", 0.6813, 0.906, 0.183], ["O", 0.3391, 0.7855, 0.2679], ["O", 0.5926, 0.4579, 0.2857], ["N", 0.8168, 0.2716, 0.6664], ["O", 0.3311, 0.6167, 0.9479], ["O", 0.0293, 0.0551, 0.0629], ["O", 0.4023, 0.1421, 0.0012], ["Mg", 0.7017, 0.5064, 0.9026], ["Mg", 0.734, 0.108, 0.06], ["Mg", 0.1423, 0.3399, 0.7848], ["O", 0.7525, 0.2195, 0.9266], ["N", 0.7663, 0.0813, 0.4275], ["Mg", 0.5117, 0.7528, 0.2628], ["Mg", 0.5445, 0.4175, 0.6775], ["Mg", 0.4527, 0.5209, 0.8818], ["Mg", 0.6185, 0.8041, 0.949], ["Mg", 0.2876, 0.4618, 0.6142], ["Mg", 0.5995, 0.6689, 0.7743], ["Mg", 0.2251, 0.3572, 0.2294], ["O", 0.5846, 0.8981, 0.3172], ["Mg", 0.1667, 0.5462, 0.416], ["N", 0.4432, 0.8519, 0.9976], ["Mg", 0.885, 0.2803, 0.8228], ["O", 0.1352, 0.5848, 0.1343], ["O", 0.081, 0.6918, 0.4425], ["O", 0.9656, 0.8005, 0.1656], ["Mg", 0.8977, 0.9967, 0.3062], ["Mg", 0.0082, 0.1985, 0.1396], ["O", 0.8498, 0.4318, 0.8806], ["O", 0.522, 0.687, 0.4164], ["O", 0.459, 0.6184, 0.1672], ["Mg", 0.2878, 0.7757, 0.9165], ["Mg", 0.9865, 0.9041, 0.6999], ["O", 0.4981, 0.7581, 0.6753], ["Mg", 0.8478, 0.499, 0.4146], ["Mg", 0.1675, 0.2991, 0.4941], ["N", 0.9235, 0.9376, 0.8741], ["N", 0.107, 0.3968, 0.3544], ["O", 0.1545, 0.9448, 0.6145], ["O", 0.323, 0.8391, 0.4869], ["O", 0.1908, 0.0082, 0.8933], ["O", 0.0265, 0.2093, 0.5145], ["Mg", 0.1221, 0.3195, 0.0004], ["Mg", 0.3231, 0.9976, 0.5544], ["O", 0.8515, 0.837, 0.3624], ["Mg", 0.3293, 0.1632, 0.1532], ["O", 0.3276, 0.3132, 0.5425], ["Mg", 0.5595, 0.2837, 0.2729], ["Mg", 0.067, 0.7202, 0.0678], ["N", 0.8113, 0.3362, 0.3707], ["Mg", 0.1682, 0.9753, 0.0544], ["Mg", 0.3857, 0.2213, 0.4178], ["Mg", 0.3418, 0.8733, 0.1304], ["Mg", 0.2178, 0.5206, 0.0028], ["Mg", 0.6863, 0.2764, 0.4817], ["O", 0.0878, 0.9499, 0.3585], ["O", 0.5144, 0.3808, 0.9309], ["Mg", 0.868, 0.1465, 0.5565], ["Mg", 0.8799, 0.7671, 0.8473], ["Mg", 0.5137, 0.089, 0.6694], ["Mg", 0.7774, 0.7269, 0.6346], ["Mg", 0.2307, 0.9317, 0.7545], ["Mg", 0.0816, 0.6771, 0.79], ["Mg", 0.277, 0.6499, 0.1945], ["O", 0.3885, 0.2966, 0.2602], ["O", 0.2717, 0.6118, 0.5483], ["Mg", 0.9728, 0.6389, 0.555], ["O", 0.2857, 0.274, 0.8282], ["Mg", 0.6229, 0.5847, 0.1174], ["O", 0.6307, 0.4199, 0.5406], ["Mg", 0.7507, 0.4151, 0.2304], ["O", 0.2618, 0.0957, 0.424], ["Mg", 0.8309, 0.3453, 0.025], ["O", 0.2713, 0.0072, 0.1912], ["O", 0.5303, 0.2493, 0.7011], ["O", 0.1728, 0.2101, 0.1687], ["O", 0.4083, 0.5068, 0.7207], ["N", 0.9819, 0.3625, 0.0888], ["Mg", 0.976, 0.503, 0.9507], ["O", 0.1344, 0.391, 0.6334], ["O", 0.9111, 0.4908, 0.5666], ["N", 0.678, 0.2322, 0.1618], ["Mg", 0.9743, 0.348, 0.6017], ["O", 0.5475, 0.1982, 0.4119], ["O", 0.3495, 0.0709, 0.7106], ["Mg", 0.7561, 0.9632, 0.8492], ["Mg", 0.0742, 0.0396, 0.509], ["Mg", 0.2641, 0.9172, 0.346], ["O", 0.1201, 0.4599, 0.891], ["O", 0.6793, 0.7325, 0.1912], ["Mg", 0.1415, 0.0921, 0.2837], ["Mg", 0.9747, 0.2858, 0.3686], ["O", 0.7123, 0.4532, 0.068], ["O", 0.2033, 0.812, 0.057], ["Mg", 0.5014, 0.008, 0.9868]]}, "structure_after_r2scan": {"lattice_angstrom": [[12.129, 0.071, -0.005], [0.071, 11.512, -0.245], [-0.005, -0.245, 12.149]], "sites_fractional": [["Mg", 0.4625, 0.6984, 0.0244], ["O", 0.6591, 0.5038, 0.7395], ["Mg", 0.0239, 0.4839, 0.2204], ["Mg", 0.9056, 0.9466, 0.0315], ["Mg", 0.5858, 0.0358, 0.4289], ["Mg", 0.9984, 0.755, 0.388], ["O", 0.0164, 0.1298, 0.2932], ["N", 0.9635, 0.7232, 0.6816], ["Mg", 0.6155, 0.3081, 0.0275], ["N", 0.7244, 0.7938, 0.7857], ["Mg", 0.3612, 0.243, 0.7008], ["O", 0.2954, 0.5593, 0.2969], ["Mg", 0.8634, 0.7215, 0.2158], ["Mg", 0.6887, 0.7545, 0.3969], ["Mg", 0.5948, 0.5297, 0.4327], ["O", 0.7059, 0.8394, 0.5394], ["Mg", 0.4302, 0.4992, 0.2127], ["Mg", 0.355, 0.6769, 0.4074], ["Mg", 0.4873, 0.8163, 0.5202], ["O", 0.6445, 0.0384, 0.7469], ["Mg", 0.3094, 0.1139, 0.8753], ["Mg", 0.6754, 0.2084, 0.7614], ["Mg", 0.3706, 0.6703, 0.6829], ["O", 0.9269, 0.9904, 0.5639], ["Mg", 0.0327, 0.0729, 0.8879], ["Mg", 0.6313, 0.878, 0.676], ["O", 0.0342, 0.2388, 0.852], ["Mg", 0.1883, 0.769, 0.575], ["Mg", 0.7555, 0.4337, 0.6261], ["N", 0.5925, 0.6387, 0.9362], ["Mg", 0.3887, 0.3192, 0.9638], ["O", 0.6788, 0.9735, 0.984], ["O", 0.4874, 0.9829, 0.5487], ["N", 0.2395, 0.7605, 0.7557], ["O", 0.9384, 0.6075, 0.3011], ["Mg", 0.8056, 0.9458, 0.4712], ["O", 0.9979, 0.6754, 0.9238], ["Mg", 0.7705, 0.162, 0.2881], ["O", 0.7387, 0.6133, 0.4646], ["O", 0.3345, 0.4123, 0.0965], ["O", 0.8196, 0.0296, 0.1743], ["Mg", 0.723, 0.9053, 0.2282], ["O", 0.3415, 0.7997, 0.2639], ["O", 0.5486, 0.4291, 0.298], ["N", 0.8146, 0.2721, 0.6836], ["O", 0.3403, 0.6214, 0.9542], ["O", 0.0164, 0.0664, 0.051], ["O", 0.4106, 0.1514, 0.9988], ["Mg", 0.6911, 0.4928, 0.8966], ["Mg", 0.7324, 0.1137, 0.0627], ["Mg", 0.1448, 0.3467, 0.792], ["O", 0.7502, 0.2325, 0.9419], ["N", 0.7424, 0.1032, 0.4426], ["Mg", 0.5084, 0.7681, 0.2649], ["Mg", 0.5383, 0.4105, 0.673], ["Mg", 0.46, 0.5286, 0.8776], ["Mg", 0.6263, 0.8142, 0.9348], ["Mg", 0.2843, 0.4624, 0.624], ["Mg", 0.6147, 0.6643, 0.7646], ["Mg", 0.2371, 0.3698, 0.228], ["O", 0.5971, 0.8963, 0.3262], ["Mg", 0.1827, 0.535, 0.413], ["N", 0.4454, 0.8686, 0.001], ["Mg", 0.8754, 0.2875, 0.8382], ["O", 0.127, 0.5921, 0.1281], ["O", 0.0943, 0.6636, 0.4775], ["O", 0.9561, 0.8296, 0.1348], ["Mg", 0.9629, 0.9631, 0.2607], ["Mg", 0.0092, 0.2035, 0.1507], ["O", 0.85, 0.448, 0.9009], ["O", 0.5185, 0.6874, 0.4088], ["O", 0.4929, 0.6372, 0.1626], ["Mg", 0.2959, 0.7829, 0.9177], ["Mg", 0.9825, 0.9042, 0.684], ["O", 0.5103, 0.7523, 0.6675], ["Mg", 0.8499, 0.5037, 0.4049], ["Mg", 0.1503, 0.3042, 0.5074], ["N", 0.9262, 0.9422, 0.8542], ["N", 0.1169, 0.3794, 0.3549], ["O", 0.1468, 0.9444, 0.6165], ["O", 0.3173, 0.8312, 0.4871], ["O", 0.1907, 0.0111, 0.8996], ["O", 0.0143, 0.2147, 0.5243], ["Mg", 0.102, 0.3078, 0.9974], ["Mg", 0.3131, 0.9907, 0.5598], ["O", 0.8495, 0.8446, 0.3419], ["Mg", 0.3223, 0.1645, 0.1331], ["O", 0.3042, 0.3009, 0.5634], ["Mg", 0.5101, 0.2591, 0.2738], ["Mg", 0.0651, 0.733, 0.0592], ["N", 0.8096, 0.3366, 0.3422], ["Mg", 0.1554, 0.9837, 0.058], ["Mg", 0.3645, 0.2078, 0.4348], ["Mg", 0.341, 0.8898, 0.1302], ["Mg", 0.2343, 0.521, 0.016], ["Mg", 0.6639, 0.2641, 0.4623], ["O", 0.0832, 0.8992, 0.3621], ["O", 0.5272, 0.384, 0.9219], ["Mg", 0.8564, 0.1452, 0.5659], ["Mg", 0.8835, 0.7612, 0.832], ["Mg", 0.5063, 0.0765, 0.6797], ["Mg", 0.7996, 0.717, 0.6103], ["Mg", 0.2232, 0.936, 0.7551], ["Mg", 0.0909, 0.6958, 0.7939], ["Mg", 0.2471, 0.681, 0.1943], ["O", 0.3434, 0.2456, 0.277], ["O", 0.2963, 0.597, 0.5379], ["Mg", 0.0155, 0.5816, 0.5919], ["O", 0.2864, 0.2779, 0.8395], ["Mg", 0.6418, 0.6093, 0.1011], ["O", 0.6193, 0.4083, 0.5362], ["Mg", 0.6924, 0.3803, 0.2332], ["O", 0.2436, 0.0813, 0.4343], ["Mg", 0.8303, 0.3687, 0.0403], ["O", 0.2556, 0.0211, 0.1893], ["O", 0.5218, 0.2437, 0.7033], ["O", 0.1748, 0.2334, 0.1256], ["O", 0.4067, 0.5034, 0.7238], ["N", 0.9796, 0.3707, 0.0961], ["Mg", 0.9868, 0.5103, 0.9608], ["O", 0.1173, 0.4212, 0.6475], ["O", 0.8989, 0.4758, 0.5593], ["N", 0.6345, 0.2129, 0.1651], ["Mg", 0.9614, 0.3412, 0.6264], ["O", 0.52, 0.1905, 0.4153], ["O", 0.3439, 0.0646, 0.7179], ["Mg", 0.7616, 0.9674, 0.8346], ["Mg", 0.0702, 0.0301, 0.4935], ["Mg", 0.2457, 0.9156, 0.3493], ["O", 0.1317, 0.4512, 0.9166], ["O", 0.7082, 0.7347, 0.1898], ["Mg", 0.1807, 0.146, 0.2901], ["Mg", 0.9691, 0.278, 0.3751], ["O", 0.6978, 0.4505, 0.0861], ["O", 0.2062, 0.8146, 0.0613], ["Mg", 0.5194, 0.0221, 0.0059]]}, "run_times": ["r²SCAN and HSE06 on the channel's crystal in our DFT code (4 atoms): 11 s on 16 vCPUs (Intel Xeon).", "melt, quench and vibrations of the glass with PET-MAD, 6 runs (136 atoms): 2,658 to 3,147 s each on 4 vCPUs (AMD EPYC).", "r²SCAN relaxation of the glass in our DFT code, 6 runs (136 atoms): 67 to 724 s each on 16 vCPUs (AMD EPYC, Intel Xeon).", "levels of the glass in our DFT code, once with HSE06 and twice with dielectric-dependent PBE0, 6 runs (136 atoms): 313 to 885 s each on 16 vCPUs (AMD EPYC, Intel Xeon).", "melt and quench of the insulator on the channel with PET-MAD, 10 runs (321 atoms): 1,213 to 1,875 s each on 16 vCPUs (AMD EPYC).", "r²SCAN relaxation of the stack in our DFT code, 10 runs (411 atoms): 348 to 1,313 s each on 16 vCPUs (AMD EPYC, Intel Xeon)."]}